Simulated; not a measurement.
{"formula": "ScMg2Pd3", "space_group": "Cmmm", "property": "orbital make-up of the electronic states", "method": {"name": "r²SCAN, with Löwdin's projections of the states", "program": "our DFT code", "known_error": "In our tests on 61 crystals, our DFT code and VASP agreed within 0.05 eV on a centre and 1 point on a share nine times in ten, but another choice of orbitals often changes a share by 10 to 60% of itself, and typically moves a centre by 0.1 eV, or by 0.3 for an early metal's d and 0.7 for a metal's p."}, "notes": ["Our DFT code projects the states on free atoms' orbitals, made orthogonal by Löwdin's method, and our own script averages over energy, so counts and shares are approximate.", "A shell's centre is the mean energy of the middle 80% of its filled states, over all its element's atoms, and its marks are the means around their 10% and 90% points. Its count includes its share of the bonds, so a formally empty shell has one too.", "Energies are from the Fermi level, and states are counted down to −12 eV, or −17 for Sc 3d. A shell may have gaps between its marks, so its centre is a mean and needn't be a level. Weight in a distant band can pull a mark far out, and the centre too.", "Densities of states are of both spins, and are converged to about 5%, except beside narrow peaks and in dips. Those at the Fermi level are averaged over about 0.1 eV, so beside a steep edge they take in its tail.", "The d shell of Sc is wide enough to take in part of the neighbours' states, so its weight in the filled states and at the Fermi level can be too high."], "caution": "Some of these results are doubtful; see the notes after them.", "values": {"filled_shells": {"Sc 3d": {"electrons_per_atom": 1.8, "centre_eV": -2.58, "lower_mark_eV": -4.6, "upper_mark_eV": -0.3}, "Pd 4d": {"electrons_per_atom": 9.5, "centre_eV": -3.41, "lower_mark_eV": -4.5, "upper_mark_eV": -2.3}}, "states_at_the_fermi_level_per_eV_per_atom": 0.43, "mean_states_per_eV_per_atom_in_ranges_from_the_fermi_level": {"−1.5 to 0 eV": 0.32, "−0.3 to 0 eV": 0.43, "0 to 0.3 eV": 0.39, "0 to 1.5 eV": 0.48}, "shares_at_the_fermi_level_percent": {"Sc 3d": 24, "Pd 4d": 22, "the rest": 53}, "states_at_the_fermi_level_per_eV_per_atom_of_its_element": {"Sc 3d": 0.62, "Pd 4d": 0.19}}, "structure": {"cell": {"a": 4.595, "b": 13.771, "c": 6.25}, "sites": [["Sc", "4i", 0, 0.3373, 0], ["Mg", "2a", 0, 0, 0], ["Mg", "2d", 0, 0, 0.5], ["Mg", "4j", 0, 0.331, 0.5], ["Pd", "4l", 0, 0.5, 0.2589], ["Pd", "8n", 0, 0.1673, 0.2502]], "relaxed_in": "r²SCAN", "starting_structure": "a calculated one from the Alexandria database"}, "ground_state": {"method": "r²SCAN", "program": "our DFT code", "energy_above_hull_meV_per_atom": 0, "magnetic_order": "none"}, "notes_on_the_results": {"notes": ["Within 1.5 eV of the Fermi level the density of states, per eV and atom and averaged over about 0.1 eV, is highest (0.71) at the upper end of that range. Within 1.5 eV of the Fermi level it is lowest (0.22) at −1.25 eV.", "The rest of the states lies in shells that aren't named, such as most elements' outer s, or in no orbital, as between the atoms. At the Fermi level it is so large that the named shells are a poor description. Most metals' empty p shells aren't projected on, so their neighbours' counts and shares take in part of that weight."]}, "run_times": {"this_property": ["Our DFT code, r²SCAN single point with density of states (12 atoms, 384 k-points, 2,475-point k-mesh for the density of states): 35 s on 16 vCPUs (AMD EPYC)."]}}